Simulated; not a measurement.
{"formula": "NH4I3", "space_group": "Pnma", "property": "Bader charges", "method": {"name": "r²SCAN+rVV10, with Bader's analysis of the density", "program": "our DFT code", "known_error": "In our tests on over 100 crystals, our DFT code's and VASP's mean charges of an element differed by 0.01 e in the median, and by about 0.3 e at most, in perchlorates, where our DFT code's match a calculation with all the electrons."}, "notes": ["Sites are numbered by element in the order of the structure's list, and are given only where an element's atoms differ by 0.05 e or more.", "A Bader charge is not an oxidation state: in a salt it's usually smaller, and in an alloy it also counts how the atoms share the space.", "Our own script averages the atoms' charges, and gives any maximum of the density on a bond between two like atoms of a non-metal or metalloid to those atoms.", "The values leave out spin–orbit coupling.", "The remaining notes are on the crystal's structure and ground state.", "With spin–orbit coupling a gap in r²SCAN+rVV10 is usually too narrow, so it needn't be nearer the real one than the gap without."], "caution": "The crystal's structure or ground state is in some doubt; see the notes after the results.", "values": {"mean_charges_e": {"N": -1.15, "H": 0.48, "I": -0.25}, "charges_of_unlike_sites_e": {"I1": -0.01, "I2": -0.49, "I3": -0.25}, "mean_basin_volumes_Å3": {"N": 16.2, "H": 3.3, "I": 45.8}}, "structure": {"cell": {"a": 10.712, "b": 6.556, "c": 9.499}, "sites": [["N", "4c", 0.1582, 0.25, 0.0189], ["H", "4c", 0.0693, 0.25, 0.0605], ["H", "4c", 0.2223, 0.25, 0.1], ["H", "8d", 0.1698, 0.1217, 0.9579], ["I", "4c", 0.1198, 0.25, 0.5473], ["I", "4c", 0.342, 0.25, 0.3376], ["I", "4c", 0.4172, 0.25, 0.7618]], "relaxed_in": "r²SCAN+rVV10", "starting_structure": "a calculated one from the Materials Project"}, "ground_state": {"method": "r²SCAN+rVV10", "program": "our DFT code", "energy_above_hull_meV_per_atom": 0, "magnetic_order": "none"}, "notes_on_the_results": {"notes": ["The remaining notes are on the crystal's structure and ground state.", "In our tests on crystals of molecules, so narrow a gap in r²SCAN+rVV10 was typically 25 to 40% narrower than HSE06's, which may itself be too narrow."]}, "run_times": {"this_property": ["Our DFT code, r²SCAN+rVV10 single point with Bader charges (32 atoms, 60 k-points): 13 s on 16 vCPUs (AMD EPYC)."]}}